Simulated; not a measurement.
{"formula": "Zr4GeC3", "space_group": "P6_3/mmc", "property": "optical response and colour of a metal", "method": {"name": "r²SCAN", "program": "dft", "known_error": "In our tests on 21 metals, its reflectance near 633 nm missed the measured one by 4 percentage points in the median, but by 19 to 28 in copper, TiN and AuAl₂, and in an earlier test by 38 in VN."}, "notes": ["The spectrum is that of independent particles, without local fields or spin–orbit coupling. The free electrons' damping isn't calculated, but taken as 0.1 eV. The transitions between bands are smeared by 0.1 eV, and their lifetimes, which would smooth peaks and dips, are left out.", "A reflectance is a flat surface's at normal incidence, and the colour is that of its mirror reflection in daylight. They and ε are means over polarisations. The film is free-standing and has that mean ε, and the sunlight is AM1.5G. The sphere is far smaller than the wavelength, and a value for a range is a mean over photon energy.", "The lowest plasmon is taken as the first energy at which ε₁ rises through zero with an ε₂ under 2, or under 5 if that zero is sharp. The strongest peak of energy loss can lie far higher. Over 8 eV ε₁ often grazes zero, so the plasmon can be many eV wide, and another zero could have counted. Its energy hasn't been tested against measurement."], "values": {"unscreened_plasma_energy_of_free_electrons_eV": 4.21, "least_unscreened_plasma_energy_over_polarisations_eV": 3.86, "polarisation_of_plasmon_and_onset": "across c", "lowest_plasmon_eV": 19.45, "interband_onset_eV": null, "reflectance_percent": {"450 nm": 47, "550 nm": 48, "633 nm": 51, "650 nm": 51}, "permittivity_at_633_nm": {"ε1": 2.0, "ε2": 19}, "interband_ε2": {"0.5 eV": 21, "0.75 eV": 23, "1 eV": 24, "1.25 eV": 24, "1.5 eV": 23, "2 eV": 18, "3 eV": 12, "5 eV": 8.8}, "colour_CIELAB": {"L*": 75, "a*": 1, "b*": 2, "C*": 3}, "sunlight_absorbed_by_an_opaque_piece_percent": 47, "daylight_through_a_10_nm_film_percent": 27, "width_of_hyperbolic_range_eV": 0.0, "absorption_of_a_small_sphere_in_water_um2_per_um3": {"400 to 700 nm": 16, "700 to 1350 nm": 5.5}, "mean_interband_ε2_from_800_to_2500_nm": 23}, "structure": {"cell": {"a": 3.355, "c": 24.365}, "sites": [["Zr", "4e", 0, 0, 0.162], ["Zr", "4f", "1/3", "2/3", 0.0539], ["Ge", "2c", "1/3", "2/3", 0.25], ["C", "2a", 0, 0, 0], ["C", "4f", "1/3", "2/3", 0.6137]], "relaxed_in": "r²SCAN", "starting_structure": "a calculated one from the Open Quantum Materials Database"}, "ground_state": {"method": "r²SCAN", "program": "dft", "energy_above_hull_meV_per_atom": 0, "magnetic_order": "none"}, "notes_on_the_results": {"notes": ["The free electrons' plasma energy is 4.21 eV (4.4 across c and 3.9 along c). The plasmon is given for light polarised across c, where the crystal conducts best. That polarisation's ε₁ first rises through zero at 0.83 eV, but with an ε₂ of 31 that is too damped to count as a plasmon. The lowest zero that is sharp, or has little loss, is the plasmon at 19.45 eV.", "Up to 8 eV, the mean ε₂ of the transitions between bands has a local peak of 25 at 1.1 eV. For light polarised across c, the ε₂ of the transitions between bands is already over 1 at 0.3 eV, the lowest energy that is looked at, so no onset is given. A clear window, in which it stays under 1 just above the plasmon, is looked for only where the plasmon lies under 5 eV.", "The absorption of a small sphere of it in water has no strong, clear peak between 0.5 and 5 eV, but rises to 49 μm² per μm³ by 5 eV. The sphere's plasmon needs ε₁ near −3.5 and a small ε₂.", "From 5.70 eV to 6.83 eV, ε₁ is negative for one polarisation and positive for another, and that is the widest of several such stretches. But to count as hyperbolic it has to be larger in size than ε₂ in both, and no such range is 0.05 eV wide. Within that stretch it comes nearest at 6.42 eV, where ε is 0.50 + 7.4i across c and −0.57 + 8.4i along c."]}, "run_times": {"this_property": ["r²SCAN single point with independent-particle optics (16 atoms, 338 k-points, 189 bands, k·p interpolation between the k-points): 2.5 min on 4 vCPUs (AMD EPYC)."]}}